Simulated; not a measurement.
{"formula": "La3(BO3)S3", "space_group": "P-1", "property": "relaxed structure and formation energy", "method": {"name": "r²SCAN", "program": "dft", "known_error": "On compounds other than oxides and halides in our tests, it missed measured formation enthalpies by 0.06 eV per atom and volumes by 1.6% on average. Its competing phases and elements may have used any of our builds. Put on one zero, their energies agreed within 0.13 meV per atom in nine of ten, but about one magnetic run in fifty ended in another state."}, "notes": ["A learned potential took the relaxation's first steps, and DFT finished it. No distortion of lower symmetry was looked for, except any that an order of spins or orbitals brings, so the crystal may be unstable against one.", "The hull is built from a list of measured and predicted phases of these elements, in the same method. Most of those were relaxed by a learned potential and then loosely by DFT, which in a few left the potential's cell as it was.", "A label such as La1 counts that element's sites, in the structure's order.", "Our list of phases has no other structure of this formula, so none was compared.", "The gap in r²SCAN is typically 20 to 30% too narrow, by our tests."], "structure": {"cell": {"a": 4.195, "b": 7.921, "c": 11.562, "alpha": 90.95, "beta": 91.5, "gamma": 90.68}, "sites": [["La", "2i", 0.2257, 0.2451, 0.0062], ["La", "2i", 0.2286, 0.6304, 0.6747], ["La", "2i", 0.268, 0.1387, 0.6471], ["B", "2i", 0.3913, 0.5578, 0.1508], ["O", "2i", 0.2653, 0.6209, 0.0496], ["O", "2i", 0.2832, 0.4056, 0.1918], ["O", "2i", 0.3349, 0.3671, 0.8019], ["S", "2i", 0.2323, 0.6289, 0.4161], ["S", "2i", 0.254, 0.9378, 0.8621], ["S", "2i", 0.2528, 0.1154, 0.3939]], "relaxed_in": "r²SCAN", "before_relaxation": {"source": "a guess, made by putting other elements into another crystal's structure, and relaxing or resizing it with learned potentials", "space_group": "P-1", "cell": {"a": 4.172, "b": 7.933, "c": 11.622, "alpha": 91.04, "beta": 91.46, "gamma": 90.56}, "sites": [["La", "2i", 0.2273, 0.2444, 0.0051], ["La", "2i", 0.2281, 0.6306, 0.6758], ["La", "2i", 0.2666, 0.1405, 0.6471], ["B", "2i", 0.3904, 0.5568, 0.1501], ["O", "2i", 0.2646, 0.6214, 0.0496], ["O", "2i", 0.28, 0.4054, 0.191], ["O", "2i", 0.3334, 0.3694, 0.8028], ["S", "2i", 0.2332, 0.6277, 0.4176], ["S", "2i", 0.2511, 0.9393, 0.8626], ["S", "2i", 0.2538, 0.1154, 0.394]]}}, "values": {"formation_energy_eV_per_atom": -2.936, "energy_above_hull_meV_per_atom": 0, "cohesive_energy_eV_per_atom": 6.47, "band_gap_eV": 1.99, "gap_is_direct": false, "least_direct_gap_eV": 2.0, "density_g_per_cm3": 4.94, "volume_Å3_per_atom": 19.2, "magnetic_order": "none", "dimensions_of_bonding": 3, "is_polar": false, "nearest_neighbours_Å": {"B–O": 1.38, "La–O": 2.41, "La–S": 2.89}, "neighbours": {"La1": "4 O (1 at 2.41, 2 at 2.48 and 1 at 2.62 Å) and 3 S (1 at 2.93, 1 at 2.94 and 1 at 3.03 Å) [1 more O at 3.01 Å]", "La2": "3 O (1 at 2.55, 1 at 2.61 and 1 at 2.69 Å) and 6 S at 2.96 to 3.26 Å", "La3": "1 O at 2.53 Å and 6 S at 2.89 to 2.98 Å", "B": "3 O at 1.38 Å", "O1": "1 B at 1.38 Å and 2 La at 2.41 and 2.48 Å", "O2 and O3": "1 B at 1.38 Å and 3 La at 2.48 to 2.69 Å", "S1 and S2": "5 La at 2.89 to 3.26 Å", "S3": "5 La at 2.90 to 3.07 Å"}, "shortest_distances_of_other_pairs_Å": {"La–B": 2.92, "La–La": 3.91}, "lowest_mixture_of_other_formulas": [{"formula": "La10OS14", "space_group": "I4_1/acd", "share_of_atoms": 0.536, "formation_energy_eV_per_atom": -2.622, "structure_is_from": "the Materials Project"}, {"formula": "LaBO3", "space_group": "Pnma", "share_of_atoms": 0.4, "formation_energy_eV_per_atom": -3.343, "structure_is_from": "the Materials Project"}, {"formula": "La4B14O27", "space_group": "C2/c", "share_of_atoms": 0.064, "formation_energy_eV_per_atom": -2.945, "structure_is_from": "the Materials Project"}], "energy_above_that_mixture_meV_per_atom": -5}, "notes_on_the_results": {"notes": ["Through its 4 O and 3 S, La1 shares edges with 7 La and 1 B, and corners with 4 La and 2 B. Through its 3 O and 6 S, La2 shares faces with 4 La, edges with 6 La and 1 B, and corners with 6 La and 1 B. Through its 1 O and 6 S, La3 shares faces with 2 La, edges with 7 La, and corners with 6 La and 1 B. Through its 3 O, B shares edges with 2 La, and corners with 4 La.", "The formation energy is relative to double hcp La, α-rhombohedral B, O₂ molecules and orthorhombic S₈.", "The relaxed crystal is itself among the listed phases, one built by analogy with a form of Sm₃BO₃S₃.", "No moments survive from a start with parallel spins.", "The band gap is indirect, from Γ to the zone-boundary point k = (0, 0, 0.5). At their nearest, the two edges' k-points lie 0.27 Å⁻¹ apart. The least direct gap lies at Γ. Here k is in the reciprocal axes of the conventional cell."]}, "run_times": {"relaxation_and_ground_state": ["The learned potential PET-MAD, first guess at the structure, which DFT may not use (20 atoms): 16 s on 4 vCPUs (AMD EPYC).", "r²SCAN single point, 2 runs (20 atoms): 11 s (24 k-points, spin-polarised) and 17 s (108 k-points) on 16 vCPUs (AMD EPYC).", "r²SCAN relaxation (20 atoms, 24 k-points, 7 steps): 32 s on 16 vCPUs (Intel Xeon).", "r²SCAN single point with band energies, 2 runs (20 atoms, 24 k-points): 10 s (bands at 29 k-points) and 21 s (bands at 122 k-points) on 16 vCPUs (AMD EPYC).", "Together these used 25 vCPU-minutes."]}}